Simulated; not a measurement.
{"formula": "Pd2PtSi", "space_group": "Fmmm", "property": "electric field gradients and quadrupole couplings", "method": {"name": "r²SCAN", "program": "our DFT code", "known_error": "These runs use's own PAW data, which differ from the ground state's."}, "notes": ["The gradients are for atoms at rest. Vzz is the tensor's principal value of largest size. A coupling is the size of eQVzz/h, for the isotope's tabulated quadrupole moment Q (Stone, IAEA, INDC(NDS)-0833, 2021). A site's number counts its element's sites in the structure's order.", "Spin–orbit coupling is left out, which can move the gradients at and beside Pt. In our tests it moved some heavy elements' by next to nothing, and Bi's in Bi₂Se₃ by over half.", "We haven't compared a gradient at Pt with measurement, so the known error doesn't cover it."], "caution": "Some of these results are doubtful; see the notes after them.", "structure": {"cell": {"a": 7.688, "b": 7.751, "c": 7.772}, "sites": [["Pd", "8f", 0.25, 0.25, 0.25], ["Pd", "8h", 0, 0.1803, 0], ["Pt", "8g", 0.3161, 0, 0], ["Si", "8i", 0, 0, 0.2525]], "relaxed_in": "r²SCAN", "starting_structure": "a calculated one from the Alexandria database"}, "values": {"sites": {"Pd1": {"Vzz_1e21_V_per_m2": -7.53, "asymmetry": 0.09, "isotope": "105Pd", "quadrupole_coupling_size_MHz": 120, "highest_NQR_line_MHz": 36.0}, "Pd2": {"Vzz_1e21_V_per_m2": 8.53, "asymmetry": 0.88, "isotope": "105Pd", "quadrupole_coupling_size_MHz": 136, "highest_NQR_line_MHz": 36.7}, "Pt": {"Vzz_1e21_V_per_m2": -15.6, "asymmetry": 0.85, "Vzz_axis": "along b"}, "Si": {"Vzz_1e21_V_per_m2": -3.26, "asymmetry": 0.21}}}, "ground_state": {"method": "r²SCAN", "program": "our DFT code", "energy_above_hull_meV_per_atom": 78, "magnetic_order": "none"}, "notes_on_the_results": {"notes": ["By Löwdin's projections in our DFT code, Pt's d orbitals hold 9.05 electrons, and dxy + dx²−y² − (dxz + dyz)/2 − dz² is −0.18, with z along the axis of Vzz. These counts move charge from anions to cations, so they compare only between sites with like neighbours, and to about 0.03 electron. A positive imbalance makes Vzz more positive, but uneven p orbitals, which aren't counted, often outweigh it.", "The gradient at Pd1, Pd2 and Pt is what is left of large parts that cancel. In our repeats of gradients over 0.3 × 10²¹ V/m² that passed our other checks, our DFT code's and VASP's sizes differed by over a quarter at 3 of 36 sites of Pd.", "At Pd1, Pd2 and Si, a coarser mesh of k-points may change the gradient by up to a quarter, or by 0.04 × 10²¹ V/m² where it is small.", "Where the asymmetry is near 1, Vzz's sign and axis say little."]}, "run_times": {"this_property": ["Our DFT code, r²SCAN single point with electric field gradients (8 atoms, 15×15×15 k-mesh): 58 s on 4 vCPUs (Intel Xeon).", "Our DFT code, r²SCAN single point with electric field gradients on a coarser k-mesh as a check (8 atoms, 12×12×12 k-mesh): 68 s on 4 vCPUs (Intel Xeon).", "Our DFT code, r²SCAN single point (8 atoms, 9×9×9 k-mesh): 30 s on 4 vCPUs (AMD EPYC).", "Together these used 10 vCPU-minutes."]}}